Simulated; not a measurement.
{"material": "amorphous SiO₂/largely crystalline HfO₂ with an oxide layer of 50% Hg and 50% Lu", "family": "dipole layers between amorphous silica and largely crystalline hafnia", "design": {"dopant": "Lu", "codopant": "Hg", "share": 50}, "added_cations_1e14_per_cm2": {"Hg": 3.63, "Lu": 3.63}, "method": "Learned potentials made this structure. NEP89 quenched the two films, and PET-MAD relaxed them, and then, with every mass set to 25 u, melted the middle of the stack at 5000 K, held it at 3200 K for 4.5 ps, cooled it to 1400 K in 9 ps and then to 100 K, and relaxed it. r²SCAN at 500 eV (PAW, Γ point, dipole correction) then relaxed it for up to 12 steps, towards 0.12 eV/Å. Atoms tagged 0 stayed where the potentials put them, and those tagged 2 moved as one body. The undoped stacks' and crystalline oxides' values were calculated beforehand in the DFT code, with the same PAW files. A threshold shift is the vacuum step of a blank, which is the same stack with a layer of HfO₂, less this stack's.", "check_against_measurements": "This method missed its check: for six elements, differences between mean shifts were 0.32 V off, where 0.25 was allowed and predicting no change gives 0.44. That supports a large change's direction, and not its size. The other quantities are unchecked. No measured shift was compared for Hg. No measured shift was compared for Lu.", "limits": "There is no silicon channel, gate metal or fixed charge, and the layer was put at the interface by hand. The potentials have no explicit long-range electrostatics. PET-MAD's energies favour large dipoles more than r²SCAN's do, so it probably exaggerates differences between layers. The slab's free faces can set its gap. The melt's height is fixed by an assumed volume for each oxide, which the added thickness mostly repeats.", "note": "This is one small glass. Its step scatters from glass to glass by 0.6 to 1.2 V, depending on the layer, so only the mean of many is a prediction. A state's shares are as the DFT code divides it among the atoms, and another division would give other shares.", "zero_of_the_shifts": "The blank only adds HfO₂ to HfO₂, which should shift nothing, yet its vacuum step lies 0.26 ± 0.05 V from that of the stack with no layer, for an unknown cause. So the zero of these shifts is unsure by about that much, and those from the blank were mostly more negative than the measured ones.", "left_out_of_the_mean_because": "the gap was under 0.2 eV", "r2SCAN": {"vacuum_step_hafnia_less_silica_eV": 0.379, "slab_gap_eV": 0.004, "highest_filled_state_shares": {"Si": 0.0, "O": 0.76, "Hf": 0.04, "Hg": 0.18, "Lu": 0.01}, "lowest_empty_state_shares": {"Si": 0.04, "O": 0.46, "Hf": 0.0, "Hg": 0.51, "Lu": 0.0}, "threshold_shift_V": -2.401, "largest_force_left_eV_per_angstrom": 0.067, "dopants": {"Hg": {"effective_coordination_number": 2.72, "oxygen_bond_angstrom": 2.159, "share_of_its_oxygens_on_Si": 0.27, "share_of_its_oxygens_on_Hf": 0.73}, "Lu": {"effective_coordination_number": 5.17, "oxygen_bond_angstrom": 2.196, "share_of_its_oxygens_on_Si": 0.25, "share_of_its_oxygens_on_Hf": 0.85}}, "Si_O_Si_bridges": 44, "oxygens_on_one_Si": 8, "O_O_bonds": 0}, "structure_from_the_learned_potentials": {"cell_angstrom": [10.5, 10.5, 29.0], "elements": "Si O Si O Si O Si Si O O O Si O Si O O O Si O O O O Si O Si O O O O Si O O O O O O Si Si Si Si Si O O O O O Si O O O O O O O O O Si O O O Si Si O O O Si O Si O O Si Si O O Hf Hf O O Hf O Hf O O O O Hf Hf O Hf O Hf O O Hf O O O O O Hf O Hf O O O O Hf O O O O Hf O O Hf O O Hf Hf O O Hf O Hf Hf O Hf O O O Hf O O O Hf O O O O O O Hf Hf O O O O Hg Lu Hg O O O Hg O Lu Lu O Lu O O Hg", "tags": "010100001111110111111101100110010010111010000111100000100001010011010010121221122121122112221112211121211111221211112211122212121221221222121222111111111111111111", "positions_angstrom": [[3.743, 9.258, 7.213], [6.253, 2.571, 10.892], [0.996, 9.025, 6.372], [4.278, 4.205, 13.146], [5.669, 6.847, 7.38], [3.729, 0.395, 7.427], [1.188, 6.043, 6.052], [9.689, 3.949, 5.821], [9.433, 8.847, 12.088], [0.68, 0.945, 15.572], [7.943, 4.353, 12.158], [8.736, 1.289, 9.293], [1.755, 6.95, 9.839], [3.228, 3.933, 11.958], [6.398, 7.084, 8.805], [8.99, 4.536, 14.666], [6.125, 2.325, 15.668], [7.965, 5.146, 13.614], [0.387, 4.696, 9.861], [9.174, 0.084, 10.269], [6.444, 5.29, 14.135], [2.382, 2.6, 12.382], [3.985, 4.706, 6.174], [0.653, 0.545, 12.153], [2.272, 0.978, 12.053], [5.349, 4.508, 5.248], [6.988, 3.467, 7.082], [8.747, 2.631, 10.214], [2.865, 0.788, 10.569], [10.188, 5.199, 8.487], [9.614, 4.097, 7.448], [5.458, 9.977, 14.48], [8.946, 6.193, 8.771], [3.477, 3.138, 6.412], [2.159, 5.14, 11.787], [4.702, 2.614, 8.494], [4.836, 5.339, 14.182], [9.042, 7.268, 11.989], [5.417, 3.452, 9.788], [4.295, 1.884, 7.11], [7.756, 2.864, 11.519], [2.595, 9.152, 6.064], [4.532, 5.652, 7.424], [8.241, 4.316, 5.116], [0.747, 9.041, 7.983], [4.056, 3.916, 10.552], [1.1, 5.844, 10.816], [7.85, 6.876, 10.937], [10.428, 6.501, 11.685], [8.18, 1.117, 6.078], [0.695, 7.567, 5.705], [9.844, 1.242, 8.087], [0.072, 10.287, 5.884], [0.232, 5.026, 5.235], [1.006, 9.235, 10.447], [2.716, 5.594, 5.649], [6.854, 4.629, 5.93], [5.634, 1.477, 6.297], [7.288, 1.22, 8.488], [8.143, 1.82, 12.687], [9.772, 1.103, 6.436], [10.312, 9.954, 11.26], [5.046, 8.304, 6.877], [3.22, 8.6, 8.606], [6.553, 4.7, 9.581], [7.454, 6.119, 9.553], [6.85, 6.189, 6.44], [1.696, 8.456, 9.217], [0.929, 5.877, 7.664], [10.278, 2.436, 5.637], [3.889, 10.316, 14.554], [7.044, 1.832, 6.992], [8.536, 8.794, 15.584], [3.004, 3.046, 21.872], [6.964, 1.611, 17.288], [1.756, 6.538, 23.458], [5.859, 4.792, 23.882], [2.706, 3.393, 17.682], [8.807, 6.451, 19.438], [0.609, 4.789, 23.884], [1.756, 3.04, 23.458], [6.686, 1.022, 19.808], [8.254, 3.039, 21.872], [5.548, 0.052, 17.459], [7.039, 5.25, 19.57], [9.668, 8.288, 22.354], [7.006, 3.04, 23.458], [4.15, 6.775, 14.001], [3.136, 3.145, 19.645], [0.612, 8.289, 23.878], [4.418, 8.292, 22.354], [5.533, 10.042, 22.068], [4.262, 1.427, 20.268], [1.426, 5.051, 17.643], [10.438, 6.337, 18.151], [0.611, 1.29, 23.881], [8.253, 6.543, 21.871], [8.566, 1.467, 15.875], [6.54, 8.873, 19.219], [3.286, 7.01, 15.837], [3.052, 4.794, 23.83], [9.623, 10.27, 16.339], [0.282, 6.537, 22.068], [1.594, 1.88, 19.875], [1.346, 8.421, 20.045], [2.874, 6.688, 17.868], [8.089, 10.034, 19.8], [9.194, 8.314, 20.201], [0.284, 3.04, 22.068], [3.002, 10.04, 21.87], [3.425, 1.005, 15.597], [9.669, 4.788, 22.355], [2.017, 4.972, 19.663], [7.902, 2.926, 18.484], [4.891, 10.177, 19.323], [8.203, 10.353, 17.783], [8.303, 1.294, 23.83], [1.755, 10.039, 23.455], [1.996, 10.295, 16.672], [9.713, 0.832, 20.239], [4.242, 4.947, 15.665], [9.669, 1.291, 22.354], [5.86, 1.29, 23.883], [7.004, 6.541, 23.457], [6.433, 3.25, 19.858], [3.053, 8.29, 23.828], [2.62, 7.029, 19.842], [3.052, 1.292, 23.823], [4.19, 8.291, 20.189], [8.3, 4.792, 23.826], [4.418, 4.792, 22.355], [4.64, 4.443, 20.259], [8.304, 8.291, 23.83], [8.252, 10.042, 21.872], [1.152, 10.42, 19.833], [5.532, 3.041, 22.069], [3.003, 6.541, 21.871], [5.861, 8.293, 23.881], [9.621, 4.84, 20.279], [0.28, 10.039, 22.068], [5.318, 2.853, 18.218], [4.42, 1.29, 22.352], [7.006, 10.041, 23.459], [5.532, 6.542, 22.067], [8.513, 6.698, 13.406], [8.108, 7.064, 17.577], [0.061, 3.685, 17.075], [6.757, 0.791, 13.693], [6.807, 8.702, 16.944], [1.77, 2.081, 9.171], [3.156, 9.054, 15.36], [0.65, 8.774, 16.239], [2.921, 10.235, 18.49], [10.078, 2.918, 19.24], [3.157, 0.135, 13.134], [9.841, 7.051, 16.169], [4.26, 2.905, 16.309], [5.105, 7.402, 16.766], [10.027, 2.815, 15.34], [0.383, 0.028, 18.011], [1.453, 6.037, 15.814], [5.698, 6.173, 18.318]]}, "structure_after_r2SCAN": {"cell_angstrom": [10.5, 10.5, 29.0], "elements": "Si O Si O Si O Si Si O O O Si O Si O O O Si O O O O Si O Si O O O O Si O O O O O O Si Si Si Si Si O O O O O Si O O O O O O O O O Si O O O Si Si O O O Si O Si O O Si Si O O Hf Hf O O Hf O Hf O O O O Hf Hf O Hf O Hf O O Hf O O O O O Hf O Hf O O O O Hf O O O O Hf O O Hf O O Hf Hf O O Hf O Hf Hf O Hf O O O Hf O O O Hf O O O O O O Hf Hf O O O O Hg Lu Hg O O O Hg O Lu Lu O Lu O O Hg", "tags": "010100001111110111111101100110010010111010000111100000100001010011010010121221122121122112221112211121211111221211112211122212121221221222121222111111111111111111", "positions_angstrom": [[3.743, 9.258, 7.213], [6.169, 2.55, 10.866], [0.996, 9.025, 6.372], [4.204, 4.076, 13.042], [5.669, 6.847, 7.38], [3.729, 0.395, 7.427], [1.188, 6.043, 6.052], [9.689, 3.949, 5.821], [9.362, 8.828, 12.09], [0.136, 0.79, 15.28], [7.807, 4.299, 12.166], [8.72, 1.259, 9.296], [1.756, 6.926, 9.824], [3.161, 3.888, 11.845], [6.398, 7.084, 8.805], [8.557, 4.603, 14.762], [5.624, 2.16, 15.387], [7.684, 5.17, 13.562], [0.363, 4.686, 9.856], [9.098, -0.015, 10.196], [6.157, 5.479, 13.954], [2.323, 2.534, 12.161], [3.985, 4.706, 6.174], [0.534, 0.571, 12.022], [2.156, 0.928, 11.84], [5.349, 4.508, 5.248], [6.988, 3.467, 7.082], [8.703, 2.552, 10.288], [2.659, 0.728, 10.321], [10.188, 5.199, 8.487], [9.614, 4.097, 7.448], [5.101, 9.799, 14.42], [8.946, 6.193, 8.771], [3.477, 3.138, 6.412], [2.089, 5.094, 11.771], [4.702, 2.614, 8.494], [4.546, 5.329, 14.037], [8.992, 7.252, 11.978], [5.391, 3.474, 9.768], [4.295, 1.884, 7.11], [7.648, 2.79, 11.552], [2.595, 9.152, 6.064], [4.532, 5.652, 7.424], [8.241, 4.316, 5.116], [0.747, 9.041, 7.983], [4.007, 3.978, 10.454], [1.068, 5.846, 10.81], [7.811, 6.847, 10.929], [10.379, 6.499, 11.655], [8.18, 1.117, 6.078], [0.695, 7.567, 5.705], [9.844, 1.242, 8.087], [0.072, 10.287, 5.884], [0.232, 5.026, 5.235], [0.932, 9.146, 10.458], [2.716, 5.594, 5.649], [6.854, 4.629, 5.93], [5.634, 1.477, 6.297], [7.288, 1.22, 8.488], [7.947, 1.769, 12.758], [9.772, 1.103, 6.436], [10.228, 9.904, 11.218], [5.046, 8.304, 6.877], [3.22, 8.6, 8.606], [6.551, 4.687, 9.549], [7.447, 6.105, 9.539], [6.85, 6.189, 6.44], [1.692, 8.446, 9.225], [0.929, 5.877, 7.664], [10.278, 2.436, 5.637], [3.526, 10.169, 14.377], [7.044, 1.832, 6.992], [7.95, 8.703, 15.263], [2.339, 2.922, 21.554], [6.417, 1.471, 17.079], [1.09, 6.414, 23.14], [5.193, 4.668, 23.564], [2.205, 3.289, 17.385], [8.202, 6.289, 19.086], [-0.057, 4.664, 23.566], [1.09, 2.916, 23.14], [6.084, 0.912, 19.479], [7.588, 2.915, 21.554], [4.941, -0.026, 17.19], [6.432, 5.117, 19.264], [9.002, 8.164, 22.036], [6.34, 2.916, 23.14], [3.723, 6.663, 13.745], [2.467, 3.05, 19.37], [-0.054, 8.164, 23.56], [3.752, 8.168, 22.036], [4.867, 9.918, 21.75], [3.618, 1.332, 19.93], [0.836, 4.899, 17.319], [9.815, 6.134, 17.785], [-0.055, 1.166, 23.563], [7.587, 6.419, 21.553], [8.046, 1.352, 15.679], [5.884, 8.742, 18.91], [2.732, 6.873, 15.547], [2.386, 4.67, 23.512], [9.066, 10.112, 16.073], [-0.384, 6.412, 21.75], [0.891, 1.787, 19.527], [0.691, 8.252, 19.715], [2.268, 6.547, 17.559], [7.436, 9.843, 19.498], [8.555, 8.158, 19.873], [-0.382, 2.916, 21.75], [2.337, 9.915, 21.552], [2.925, 0.863, 15.328], [9.003, 4.664, 22.037], [1.379, 4.842, 19.351], [7.392, 2.833, 18.255], [4.261, 10.062, 19.029], [7.608, 10.199, 17.494], [7.637, 1.17, 23.512], [1.089, 9.914, 23.137], [1.434, 10.136, 16.346], [9.089, 0.666, 19.904], [3.896, 4.892, 15.472], [9.003, 1.167, 22.036], [5.195, 1.166, 23.565], [6.339, 6.417, 23.139], [5.825, 3.156, 19.623], [2.387, 8.166, 23.51], [1.997, 6.888, 19.529], [2.387, 1.168, 23.505], [3.533, 8.176, 19.88], [7.634, 4.667, 23.508], [3.752, 4.668, 22.037], [4.014, 4.311, 19.934], [7.638, 8.167, 23.512], [7.587, 9.918, 21.554], [0.577, 10.242, 19.535], [4.866, 2.917, 21.751], [2.338, 6.417, 21.553], [5.196, 8.169, 23.563], [9.007, 4.683, 19.943], [-0.386, 9.915, 21.75], [4.883, 2.778, 17.884], [3.755, 1.166, 22.034], [6.341, 9.917, 23.141], [4.866, 6.418, 21.749], [8.431, 6.651, 13.371], [7.488, 6.957, 17.246], [-0.433, 3.406, 16.847], [6.44, 0.678, 13.663], [6.181, 8.618, 16.581], [1.752, 2.226, 9.05], [2.656, 8.923, 15.048], [0.115, 8.616, 15.883], [2.31, 10.106, 18.208], [9.419, 2.664, 18.937], [3.04, 0.024, 12.852], [9.213, 6.884, 15.82], [3.77, 2.809, 16.035], [4.481, 7.342, 16.515], [9.495, 2.651, 15.061], [-0.182, -0.174, 17.711], [0.952, 5.812, 15.474], [5.075, 6.098, 18.066]]}, "run_times": ["melt and quench of 2 cells with the learned potential PET-MAD, 64 runs (162 atoms): 2,402 to 5,779 s each on 4 vCPUs (AMD EPYC, Intel Xeon).", "r²SCAN relaxation, 122 runs (162 atoms): 155 to 1,559 s each on 16 vCPUs (AMD EPYC, Intel Xeon).", "HSE06 single point, 3 runs (162 atoms): 502 to 911 s each on 16 vCPUs (AMD EPYC, Intel Xeon)."]}